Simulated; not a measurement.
{"series": "Films of Ta-terminated rock-salt TaN(111) between Mo(110) and Cu(111)", "what_changes": "the film's thickness", "about": "These values are gathered from the members' own records, and the series may have further members that aren't given here. A pair of members is compared in the methods that have both. The methods disagree on it if two put it in opposite orders, each by more than any stated margin, and it's otherwise too close to tell if one is within that margin. Signs are counted likewise. A percentage is null where the mean size is within the margin. Agreement between methods doesn't show that they're right.", "quantities": [{"quantity": "the specific resistance at 300 K, in fΩ m²", "methods_and_checks": ["Landauer transmission at zero bias between perfect leads, by plane-wave DFT, with every method on one structure. The value is 1/G − (1/G₁ + 1/G₂)/2, where G₁ and G₂ are the ballistic conductances of the two leads alone. This method missed its lab check. On sharp joins of 27 pairs of elemental metals, the main method differed from the resistances measured in cold, mostly sputtered multilayers by a factor of 1.8 on average, with 16 too high, and several off by over threefold. A magnet counted by a quarter of the sum of its two spins' resistances. Without the 4 pairs that mix most in those samples the mean factor was 1.6. Where two pairs' measurements differ by over 75%, it ordered them rightly 83% of the time. Through a layer of h-BN it was many orders of magnitude under the one measurement, whose transferred sheet may not have been in clean contact. We found no usable measurement for a conducting liner, a residue or a compound's join."], "members": [{"member": "3 atomic planes of Ta-terminated rock-salt TaN(111)", "note": "10:9:12 cells of Mo:TaN:Cu, with their closest rows of metal atoms 0° and 29° apart and strains of up to 3.8%. Other forms, in r²SCAN: 2.13 (0.02 J/m² higher). These values are for the TaN's ideal Ta face. The lowest form that we found with N moved out from beneath such a face (1 N at the lower face, where each plane has 9 sites) is 0.02 J/m² lower in r²SCAN (0.3% of that interface's work). Its resistance in fΩ m² is 1.82 in r²SCAN, 1.75 in PBEsol and 1.87 in LAK.", "r²SCAN": 2.17, "PBEsol": 2.03, "LAK": 2.26}, {"member": "7 atomic planes of Ta-terminated rock-salt TaN(111)", "note": "10:9:12 cells of Mo:TaN:Cu, with their closest rows of metal atoms 0° and 29° apart and strains of up to 3.8%. Other forms, in r²SCAN: 2.83 (0.02 J/m² higher). These values are for the TaN's ideal Ta face. The lowest form that we found with N moved out from beneath such a face (3 N at the lower face and 3 N at the upper face, where each plane has 9 sites) is 0.52 J/m² lower in r²SCAN (5% of the two interfaces' summed works). Its resistance in fΩ m² is 3.1 in r²SCAN, 2.85 in PBEsol and 3.29 in LAK.", "r²SCAN": 2.95, "PBEsol": 2.81, "LAK": 3.05}], "agreement": {"margin": 0.02, "all methods": {"on_each_member's_sign": {"agree": 2, "disagree": 0}, "on_each_pair's_order": {"agree": 1, "disagree": 0}}, "PBEsol against r²SCAN": {"on_each_member's_sign": {"agree": 2, "disagree": 0}, "on_each_pair's_order": {"agree": 1, "disagree": 0}, "mean_difference": -0.14, "mean_absolute_difference_as_percent_of_the_mean_size": 5.5, "mean_absolute_difference_in_changes_between_members_as_percent_of_their_mean_size": 0.0}, "LAK against r²SCAN": {"on_each_member's_sign": {"agree": 2, "disagree": 0}, "on_each_pair's_order": {"agree": 1, "disagree": 0}, "mean_difference": 0.095, "mean_absolute_difference_as_percent_of_the_mean_size": 3.7, "mean_absolute_difference_in_changes_between_members_as_percent_of_their_mean_size": 1.3}}}, {"quantity": "the work of adhesion (the least, where several interfaces were parted), in J/m²", "methods_and_checks": ["Plane-wave DFT, at 0 K, with the other methods as single points. Works of adhesion missed our lab check, on 12 similar pairs, nearly all with Cu. Clean cells at 0 K differed from the measurements, most of which were made hot, by 99% of their size on average (10 too high)."], "members": [{"member": "3 atomic planes of Ta-terminated rock-salt TaN(111)", "note": "10:9:12 cells of Mo:TaN:Cu, with their closest rows of metal atoms 0° and 29° apart and strains of up to 3.8%. These values are for the TaN's ideal Ta face. The lowest form that we found with N moved out from beneath such a face (1 N at the lower face, where each plane has 9 sites) is 0.02 J/m² lower in r²SCAN (0.3% of that interface's work). Parting that form where it has such N takes 5.59 J/m² in r²SCAN, counted to bare TaN that keeps the moved N, and not to the ideal bare face, which mostly lies higher.", "r²SCAN": 3.96, "PBEsol": 4.16, "RPBE": 3.2}, {"member": "7 atomic planes of Ta-terminated rock-salt TaN(111)", "note": "10:9:12 cells of Mo:TaN:Cu, with their closest rows of metal atoms 0° and 29° apart and strains of up to 3.8%. These values are for the TaN's ideal Ta face. The lowest form that we found with N moved out from beneath such a face (3 N at the lower face and 3 N at the upper face, where each plane has 9 sites) is 0.52 J/m² lower in r²SCAN (5% of the two interfaces' summed works). Parting that form where it has such N takes 4.36 and 2.51 J/m² in r²SCAN, counted to bare TaN that keeps the moved N, and not to the ideal bare face, which mostly lies higher.", "r²SCAN": 3.97, "PBEsol": 4.16, "RPBE": 3.21}], "agreement": {"margin": 0.05, "all methods": {"on_each_member's_sign": {"agree": 2, "disagree": 0}, "on_each_pair's_order": {"agree": 0, "disagree": 0, "too_close_to_tell": 1}}, "PBEsol against r²SCAN": {"on_each_member's_sign": {"agree": 2, "disagree": 0}, "on_each_pair's_order": {"agree": 0, "disagree": 0, "too_close_to_tell": 1}, "mean_difference": 0.195, "mean_absolute_difference_as_percent_of_the_mean_size": 4.9, "mean_absolute_difference_in_changes_between_members_as_percent_of_their_mean_size": null}, "RPBE against r²SCAN": {"on_each_member's_sign": {"agree": 2, "disagree": 0}, "on_each_pair's_order": {"agree": 0, "disagree": 0, "too_close_to_tell": 1}, "mean_difference": -0.76, "mean_absolute_difference_as_percent_of_the_mean_size": 19.2, "mean_absolute_difference_in_changes_between_members_as_percent_of_their_mean_size": null}}}]}